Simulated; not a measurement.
{"formula": "Y6Au2S", "space_group": "P2_1/c", "property": "Mössbauer parameters", "of": {"nucleus": "197Au"}, "method": {"name": "r²SCAN", "program": "dft", "known_error": "Those of linear gold(I) were 11 to 38% too small, and those of square-planar gold(III) up to 1.9 mm/s off, most of all where the measured one is near zero. These runs use the DFT code's usual PAW data, as the ground state did."}, "notes": ["The hyperfine field rests on the calculated magnetic order, leaves out its orbital and dipolar parts, which can be as large, and isn't given as a value. It has hardly been tested at this nucleus, and may be several times off.", "Spin–orbit coupling is left out, which can move the gradients at and beside Au. In our tests it moved some heavy elements' by next to nothing, and Bi's in Bi₂Se₃ by over half.", "The gradients are those of the magnetic state, whose order, uneven filling of the orbitals or slight distortion can give a site a gradient or an asymmetry that the structure's symmetry forbids.", "The line was fitted to shifts from −1.47 to +2.45 mm/s, so one outside that range may be further off."], "caution": "The crystal's structure or ground state is in some doubt; see the notes after the results.", "structure": {"cell": {"a": 6.599, "b": 7.321, "c": 11.856, "beta": 121.17}, "sites": [["Y", "4e", 0.1096, 0.0353, 0.2546], ["Y", "4e", 0.2386, 0.6732, 0.0656], ["Y", "4e", 0.396, 0.1934, 0.0657], ["Au", "4e", 0.3202, 0.1087, 0.762], ["S", "2a", 0, 0, 0]], "relaxed_in": "r²SCAN", "starting_structure": "a calculated one from the Alexandria database"}, "values": {"sites": {"Au": {"isomer_shift_mm_per_s": null, "quadrupole_splitting_mm_per_s": 2.8, "Vzz_1e21_V_per_m2": 24.3, "asymmetry": 0.73, "Vzz_axis": "at 44° to its shortest bond (to Y)", "contact_hyperfine_field_T": null}}}, "ground_state": {"method": "r²SCAN", "program": "dft", "energy_above_hull_meV_per_atom": 27, "magnetic_order": "ferromagnetic", "kind_of_order_is_decided_in_this_method": false}, "notes_on_the_results": {"notes": ["The parameters are for atoms at rest. Velocities are for the γ ray of 77.3 keV. The splitting has the sign of eQVzz, for the ground level's tabulated quadrupole moment Q of +547 mb (Stone, IAEA, INDC(NDS)-0833, 2021).", "At Au the isomer shift comes out as +7.10 mm/s.", "At Au the calculation gives a contact hyperfine field of +12.6 T, counted as positive along the crystal's net spin moment.", "By Löwdin's projections in the DFT code, Au's d orbitals hold 9.53 electrons, and dxy + dx²−y² − (dxz + dyz)/2 − dz² is +0.01, with z along the axis of Vzz. These counts move charge from anions to cations, so they compare only between sites with like neighbours, and to about 0.03 electron. A positive imbalance makes Vzz more positive, but uneven p orbitals, which aren't counted, often outweigh it.", "The isomer shift is against a source in Pt, from the density at the nucleus by a straight line that is fitted to the measured shifts of 12 sites. It misses those by nearly a fifth of their range, so the shift isn't given as a value.", "The remaining notes are on the crystal's structure and ground state.", "DFT often gives a metal weak moments that the real one lacks, so this one's may not be real."]}, "run_times": {"this_property": ["r²SCAN single point with electric field gradients (18 atoms, 400 k-points, spin-polarised): 12 min on 16 vCPUs (Intel Xeon).", "r²SCAN single point with electric field gradients on a coarser k-mesh as a check (18 atoms, 200 k-points, spin-polarised): 3.4 min on 16 vCPUs (Intel Xeon).", "r²SCAN single point (18 atoms, 200 k-points, spin-polarised): 1.9 min on 16 vCPUs (AMD EPYC).", "Together these used 4.7 vCPU-hours."]}}